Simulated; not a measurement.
{"formula": "Yb2Pd3AuSi4", "space_group": "P-4m2", "property": "Bader charges", "method": {"name": "r²SCAN, with Bader's analysis of the density", "program": "our DFT code", "known_error": "In our tests on over 100 crystals, our DFT code's and VASP's mean charges of an element differed by 0.01 e in the median, and by about 0.3 e at most, in perchlorates, where our DFT code's match a calculation with all the electrons."}, "notes": ["Sites are numbered by element in the order of the structure's list, and are given only where an element's atoms differ by 0.05 e or more.", "A Bader charge is not an oxidation state: in a salt it's usually smaller, and in an alloy it also counts how the atoms share the space.", "Our own script averages the atoms' charges, and gives any maximum of the density on a bond between two like atoms of a non-metal or metalloid to those atoms.", "Electrons between the atoms, as in an electride, count as an atom's unless the density has a maximum there.", "The values leave out spin–orbit coupling.", "The remaining notes are on the crystal's structure and ground state.", "r²SCAN binds trivalent Yb too weakly, by about 0.6 eV for each Yb atom beyond its usual error, and divalent YbCl₂ by 0.4, in our tests against measurement. It also puts Yb's filled 4f levels too high, which narrows the gap of a compound of divalent Yb or closes it."], "caution": "The crystal's structure or ground state is in some doubt; see the notes after the results.", "values": {"mean_charges_e": {"Yb": 1.51, "Pd": -0.78, "Au": -1.04, "Si": 0.09}, "charges_of_unlike_sites_e": {"Pd1": -0.82, "Pd2": -0.82, "Pd3": -0.68, "Si1": 0.04, "Si2": 0.13}, "mean_basin_volumes_Å3": {"Yb": 15.6, "Pd": 19.1, "Au": 21.8, "Si": 15.7}}, "structure": {"cell": {"a": 4.181, "c": 9.916}, "sites": [["Yb", "2g", 0, 0.5, 0.2483], ["Pd", "1a", 0, 0, 0], ["Pd", "1b", 0.5, 0.5, 0], ["Pd", "1c", 0.5, 0.5, 0.5], ["Au", "1d", 0, 0, 0.5], ["Si", "2g", 0, 0.5, 0.6382], ["Si", "2g", 0, 0.5, 0.8718]], "relaxed_in": "r²SCAN", "starting_structure": "a guess, made by putting other elements into another crystal's structure, and relaxing or resizing it with learned potentials"}, "ground_state": {"method": "r²SCAN", "program": "our DFT code", "energy_above_hull_meV_per_atom": 0, "magnetic_order": "none"}, "notes_on_the_results": {"notes": ["The remaining notes are on the crystal's structure and ground state.", "Spin–orbit coupling takes the ground state's density of states at the Fermi level from 0.64 to 1.25 per eV per atom. So large a change may come from a sharp peak, and is then unreliable."]}, "run_times": {"this_property": ["Our DFT code, r²SCAN single point with Bader charges (10 atoms, 576 k-points): 68 s on 4 vCPUs (Intel Xeon)."]}}